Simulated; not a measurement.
{"material": "amorphous SiO₂/largely crystalline HfO₂ with an oxide layer of 50% Ge and 50% Li, at 3.6×10¹⁴ cations/cm²", "family": "thinner and thicker dipole layers between amorphous silica and largely crystalline hafnia", "design": {"dopant": "Li", "codopant": "Ge", "share": 50, "cations": 4}, "added_cations_1e14_per_cm2": {"Ge": 1.81, "Li": 1.81}, "method": "Learned potentials made this structure. NEP89 quenched the two films, and PET-MAD relaxed them, and then, with every mass set to 25 u, melted the middle of the stack at 5000 K, held it at 3200 K for 4.5 ps, cooled it to 1400 K in 9 ps and then to 100 K, and relaxed it. r²SCAN at 500 eV (PAW, Γ point, dipole correction) then relaxed it for up to 12 steps, towards 0.12 eV/Å. Atoms tagged 0 stayed where the potentials put them, and those tagged 2 moved as one body. The undoped stacks' and crystalline oxides' values were calculated beforehand in the DFT code, with the same PAW files. A threshold shift is the vacuum step of a blank, which is the same stack with a layer of HfO₂, less this stack's. The blank's layer has as many cations as this one. What HSE06 adds to the blank is taken from a blank with eight. No cell was tested for whether bonds still join the silica to the hafnia.", "check_against_measurements": "At this dose the method failed its check. With La, Al and Y, mean shifts from the blank were 0.165 V off, where predicting no shift gives 0.166, though the three came out in the measured order. From the stack with no layer, which wasn't the check's zero, they were 0.05 V off. The measured values were interpolated or scaled from other doses, and the other elements and quantities are unchecked at this one. No measured shift was compared for Ge. No measured shift was compared for Li.", "limits": "There is no silicon channel, gate metal or fixed charge, and the layer was put at the interface by hand. The potentials have no explicit long-range electrostatics. PET-MAD's energies favour large dipoles more than r²SCAN's do, so it probably exaggerates differences between layers. The slab's free faces can set its gap. The melt's height is fixed by an assumed volume for each oxide, which the added thickness mostly repeats.", "note": "This is one small glass. Its step scatters from glass to glass by 0.6 to 1.2 V, depending on the layer, so only the mean of many is a prediction. A state's shares are as the DFT code divides it among the atoms, and another division would give other shares.", "zero_of_the_shifts": "The blank only adds HfO₂ to HfO₂, which should shift nothing, yet its vacuum step lies 0.21 ± 0.05 V from that of the stack with no layer, for an unknown cause. So the zero of these shifts is unsure by about that much, and those from the blank were mostly more negative than the measured ones.", "threshold_shift_of_all_cells_V": {"mean": -0.476, "standard_error": 0.076, "cells": 126, "mean_from_the_stack_with_no_layer": -0.257}, "r2SCAN": {"vacuum_step_hafnia_less_silica_eV": -0.603, "slab_gap_eV": 4.162, "highest_filled_state_shares": {"O": 0.95, "Si": 0.0, "Hf": 0.05, "Li": 0.0, "Ge": 0.0}, "lowest_empty_state_shares": {"O": 0.58, "Si": 0.03, "Hf": 0.24, "Li": 0.02, "Ge": 0.12}, "threshold_shift_V": -0.967, "largest_force_left_eV_per_angstrom": 0.098, "dopants": {"Ge": {"effective_coordination_number": 4.11, "oxygen_bond_angstrom": 1.781, "share_of_its_oxygens_on_Si": 0.22, "share_of_its_oxygens_on_Hf": 0.78}, "Li": {"effective_coordination_number": 2.31, "oxygen_bond_angstrom": 1.928, "share_of_its_oxygens_on_Si": 0.5, "share_of_its_oxygens_on_Hf": 0.5}}, "Si_O_Si_bridges": 44, "oxygens_on_one_Si": 8, "O_O_bonds": 0}, "structure_from_the_learned_potentials": {"cell_angstrom": [10.5, 10.5, 27.0], "elements": "O O O O O Si Si O O O O O O O Si O O Si O O O Si Si Si Si O O Si O O O Si O Si O O O O O O O Si O O O Si O Si O O Si Si O O Si O Si O O Si Si O O O Si O Si O O Si O Si Hf Hf Hf Hf Hf O O O O Hf O O Hf O Hf Hf Hf O O O O Hf O Hf O O O O O O O O O O O O O O O Hf Hf O Hf O Hf O O O Hf O Hf O O O O Hf O Hf O Hf Hf Hf O O O O O O O O O Hf O O Li Li O O Ge O Ge", "tags": "111011110011111000011110100010110000011011011000010000010010110001100001212121212122212122111222111222212211211212212212111122111111212212212211111111111", "positions_angstrom": [[3.471, 7.376, 12.594], [2.32, 8.318, 10.501], [2.048, 4.522, 9.929], [6.349, 4.383, 5.609], [6.983, 8.85, 9.286], [4.272, 6.003, 12.33], [2.037, 3.963, 11.457], [5.206, 6.077, 11.033], [3.03, 7.819, 5.961], [0.044, 4.913, 8.339], [10.097, 0.275, 9.992], [8.19, 1.851, 11.497], [8.297, 9.75, 11.552], [7.453, 4.602, 11.127], [2.03, 7.822, 11.982], [4.617, 9.996, 6.13], [5.6, 1.878, 5.615], [1.66, 4.864, 8.396], [2.139, 3.711, 7.363], [3.331, 4.661, 12.203], [7.646, 7.203, 11.244], [7.902, 3.143, 10.551], [2.519, 9.264, 9.239], [7.954, 4.515, 5.873], [6.751, 5.993, 10.6], [3.749, 8.804, 8.31], [10.024, 2.492, 7.295], [2.183, 3.877, 5.742], [6.772, 2.778, 9.502], [4.959, 3.397, 7.688], [1.165, 6.468, 11.817], [10.091, 0.917, 14.44], [3.728, 3.622, 5.312], [8.817, 10.15, 6.009], [9.662, 0.844, 5.278], [1.021, 2.878, 5.147], [1.15, 9.013, 8.308], [3.338, 3.001, 14.744], [6.624, 6.278, 9.01], [2.187, 6.271, 7.8], [0.741, 4.083, 12.498], [3.394, 1.34, 10.925], [5.723, 0.973, 8.088], [9.502, 8.338, 9.663], [2.764, 0.236, 9.874], [6.803, 7.678, 8.16], [1.872, 5.429, 5.334], [10.202, 9.527, 8.792], [5.679, 7.827, 6.991], [4.138, 0.918, 12.27], [5.149, 3.364, 6.061], [10.038, 2.383, 5.667], [9.385, 9.998, 7.51], [8.171, 4.303, 7.488], [5.798, 0.552, 6.506], [4.302, 2.292, 9.973], [9.48, 3.697, 8.237], [8.848, 3.365, 5.127], [10.154, 0.82, 12.77], [4.233, 8.568, 6.796], [8.103, 8.548, 10.469], [9.291, 3.256, 9.754], [7.244, 10.468, 6.126], [8.555, 5.945, 5.356], [9.135, 7.288, 6.076], [2.184, 2.342, 11.437], [5.399, 2.359, 8.828], [8.223, 7.359, 7.435], [0.26, 7.228, 6.254], [1.817, 6.752, 6.289], [8.934, 8.699, 5.274], [9.274, 0.582, 11.409], [0.911, 1.218, 21.437], [5.175, 4.783, 17.843], [3.506, 2.968, 20.352], [10.41, 8.197, 17.784], [8.754, 6.468, 20.329], [6.26, 9.896, 18.008], [2.389, 4.716, 20.056], [6.437, 4.878, 16.042], [7.634, 4.719, 20.044], [5.04, 4.144, 14.648], [4.876, 2.972, 21.825], [7.318, 9.962, 21.862], [6.17, 1.216, 21.448], [9.115, 7.953, 16.132], [3.506, 6.47, 20.349], [7.772, 2.994, 16.153], [8.752, 9.968, 20.328], [2.063, 2.965, 21.873], [1.28, 3.523, 16.881], [1.173, 8.278, 15.87], [3.752, 6.511, 18.177], [6.171, 4.718, 21.445], [10.121, 2.967, 21.804], [0.915, 4.715, 21.439], [1.08, 0.51, 15.028], [3.639, 8.297, 16.248], [1.135, 9.759, 17.95], [4.916, 1.224, 19.867], [4.916, 8.218, 19.865], [7.32, 6.468, 21.86], [2.061, 6.468, 21.866], [1.208, 8.78, 12.981], [7.635, 8.217, 20.041], [10.163, 1.221, 19.847], [8.89, 3.12, 18.046], [6.564, 8.147, 16.183], [10.164, 8.222, 19.849], [5.231, 5.744, 13.586], [6.943, 1.064, 16.336], [6.172, 8.215, 21.444], [7.749, 6.435, 16.612], [7.319, 2.969, 21.862], [0.915, 8.219, 21.436], [3.794, 9.935, 18.193], [3.504, 9.971, 20.348], [4.875, 9.971, 21.82], [8.996, 4.837, 16.112], [2.06, 9.968, 21.869], [2.382, 9.983, 16.55], [6.32, 6.467, 18.066], [5.252, 1.16, 17.775], [8.937, 9.665, 18.11], [10.122, 6.469, 21.803], [4.875, 6.469, 21.825], [3.72, 3.08, 18.143], [5.089, 8.22, 17.758], [1.785, 5.824, 14.636], [2.52, 6.56, 16.35], [3.833, 4.853, 16.276], [10.248, 4.552, 17.687], [8.752, 2.968, 20.329], [10.347, 8.428, 14.411], [2.388, 1.22, 20.054], [10.163, 4.716, 19.851], [9.794, 6.624, 13.79], [2.39, 8.221, 20.056], [4.914, 4.722, 19.866], [6.446, 2.838, 14.4], [10.119, 9.974, 21.802], [7.634, 1.217, 20.05], [1.005, 6.361, 17.609], [7.771, 9.752, 16.551], [3.547, 1.228, 16.489], [9.014, 6.424, 18.213], [2.715, 1.576, 13.548], [5.802, 1.441, 13.065], [6.184, 3.0, 17.676], [9.33, 2.158, 15.104], [2.876, 2.979, 16.493], [9.126, 10.072, 14.783], [0.666, 5.647, 13.3]]}, "structure_after_r2SCAN": {"cell_angstrom": [10.5, 10.5, 27.0], "elements": "O O O O O Si Si O O O O O O O Si O O Si O O O Si Si Si Si O O Si O O O Si O Si O O O O O O O Si O O O Si O Si O O Si Si O O Si O Si O O Si Si O O O Si O Si O O Si O Si Hf Hf Hf Hf Hf O O O O Hf O O Hf O Hf Hf Hf O O O O Hf O Hf O O O O O O O O O O O O O O O Hf Hf O Hf O Hf O O O Hf O Hf O O O O Hf O Hf O Hf Hf Hf O O O O O O O O O Hf O O Li Li O O Ge O Ge", "tags": "111011110011111000011110100010110000011011011000010000010010110001100001212121212122212122111222111222212211211212212212111122111111212212212211111111111", "positions_angstrom": [[3.316, 7.166, 12.558], [2.314, 8.416, 10.559], [2.183, 4.437, 9.856], [6.349, 4.383, 5.609], [6.955, 8.877, 9.236], [4.198, 5.843, 12.354], [2.021, 3.772, 11.321], [5.168, 5.963, 11.084], [3.03, 7.819, 5.961], [0.044, 4.913, 8.339], [10.082, 0.266, 9.97], [8.214, 1.863, 11.468], [8.172, 9.777, 11.457], [7.471, 4.619, 11.12], [1.904, 7.665, 11.907], [4.617, 9.996, 6.13], [5.6, 1.878, 5.615], [1.66, 4.864, 8.396], [2.139, 3.711, 7.363], [3.296, 4.41, 12.218], [7.554, 7.241, 11.231], [7.909, 3.157, 10.549], [2.504, 9.243, 9.213], [7.954, 4.515, 5.873], [6.71, 5.981, 10.613], [3.749, 8.804, 8.31], [10.024, 2.492, 7.295], [2.183, 3.877, 5.742], [6.792, 2.822, 9.475], [4.959, 3.397, 7.688], [1.106, 6.312, 11.526], [9.642, 0.444, 14.35], [3.728, 3.622, 5.312], [8.817, 10.15, 6.009], [9.662, 0.844, 5.278], [1.021, 2.878, 5.147], [1.15, 9.013, 8.308], [2.785, 2.418, 14.408], [6.578, 6.297, 9.027], [2.187, 6.271, 7.8], [0.581, 3.878, 12.087], [3.371, 1.189, 10.786], [5.723, 0.973, 8.088], [9.475, 8.336, 9.657], [2.718, 0.278, 9.615], [6.803, 7.678, 8.16], [1.872, 5.429, 5.334], [10.202, 9.527, 8.792], [5.679, 7.827, 6.991], [3.914, 0.504, 12.102], [5.149, 3.364, 6.061], [10.038, 2.383, 5.667], [9.385, 9.998, 7.51], [8.171, 4.303, 7.488], [5.798, 0.552, 6.506], [4.385, 2.211, 10.035], [9.48, 3.697, 8.237], [8.848, 3.365, 5.127], [10.049, 0.597, 12.741], [4.233, 8.568, 6.796], [8.05, 8.551, 10.422], [9.294, 3.26, 9.745], [7.244, 10.468, 6.126], [8.555, 5.945, 5.356], [9.135, 7.288, 6.076], [2.162, 2.17, 11.304], [5.42, 2.361, 8.831], [8.223, 7.359, 7.435], [0.26, 7.228, 6.254], [1.817, 6.752, 6.289], [8.934, 8.699, 5.274], [9.205, 0.552, 11.351], [0.347, 0.543, 21.112], [4.633, 4.129, 17.529], [2.942, 2.293, 20.027], [9.845, 7.545, 17.472], [8.19, 5.793, 20.004], [5.737, 9.27, 17.682], [1.825, 4.041, 19.732], [5.889, 4.205, 15.8], [7.07, 4.044, 19.719], [4.451, 3.655, 14.256], [4.312, 2.297, 21.501], [6.754, 9.287, 21.537], [5.606, 0.541, 21.123], [8.575, 7.363, 15.74], [2.942, 5.794, 20.024], [7.163, 2.406, 15.912], [8.188, 9.292, 20.003], [1.499, 2.29, 21.548], [0.736, 2.909, 16.527], [0.641, 7.663, 15.652], [3.211, 5.843, 17.876], [5.607, 4.043, 21.121], [9.557, 2.292, 21.479], [0.351, 4.04, 21.114], [0.516, -0.088, 15.046], [3.115, 7.655, 15.973], [0.614, 9.048, 17.762], [4.352, 0.549, 19.542], [4.352, 7.543, 19.54], [6.756, 5.793, 21.535], [1.497, 5.793, 21.541], [0.957, 8.459, 12.936], [7.071, 7.542, 19.716], [9.599, 0.546, 19.522], [8.324, 2.498, 17.727], [6.022, 7.539, 15.864], [9.6, 7.547, 19.524], [5.037, 5.474, 13.654], [6.329, 0.436, 15.936], [5.608, 7.54, 21.119], [7.188, 5.816, 16.267], [6.755, 2.294, 21.537], [0.351, 7.544, 21.112], [3.276, 9.302, 17.895], [2.94, 9.296, 20.024], [4.311, 9.296, 21.496], [8.443, 4.239, 15.777], [1.496, 9.293, 21.545], [1.841, 9.334, 16.353], [5.768, 5.838, 17.737], [4.697, 0.514, 17.453], [8.381, 9.015, 17.766], [9.558, 5.794, 21.478], [4.311, 5.794, 21.5], [3.166, 2.44, 17.791], [4.579, 7.581, 17.447], [1.448, 5.386, 14.28], [2.003, 5.941, 16.111], [3.314, 4.244, 15.944], [9.689, 3.918, 17.343], [8.188, 2.294, 20.004], [9.901, 7.995, 14.166], [1.824, 0.545, 19.729], [9.599, 4.041, 19.526], [9.467, 6.264, 13.316], [1.826, 7.546, 19.731], [4.35, 4.047, 19.541], [5.854, 2.347, 14.103], [9.555, 9.298, 21.478], [7.07, 0.542, 19.726], [0.435, 5.698, 17.295], [7.216, 9.142, 16.212], [3.012, 0.585, 16.154], [8.441, 5.793, 17.868], [2.284, 1.057, 13.194], [5.403, 0.788, 13.166], [5.651, 2.328, 17.451], [8.792, 1.632, 14.952], [2.329, 2.33, 16.147], [8.632, 9.597, 14.452], [0.412, 5.412, 12.892]]}, "run_times": ["melt and quench of 2 cells with the learned potential PET-MAD, 64 runs (153 atoms): 1,897 to 5,195 s each on 4 vCPUs (AMD EPYC, Intel Xeon).", "r²SCAN relaxation, 127 runs (153 atoms): 91 to 842 s each on 16 vCPUs (AMD EPYC, Intel Xeon).", "HSE06 single point, 4 runs (153 atoms): 380 to 517 s each on 16 vCPUs (AMD EPYC)."]}